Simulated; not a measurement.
{"formula": "Th(HSO4)2(SO4)", "space_group": "P-1", "property": "electronic permittivity and Born charges", "method": {"name": "HSE06 perturbation theory, with the ions held, on the structure from r²SCAN", "program": "dft", "known_error": "In our tests of HSE06 on 19 crystals without moments, the electronic permittivity was typically 2% from the measured one, and at worst 35% too low, but no tested crystal was molecular or hydrogen-bonded."}, "notes": ["The indices and the reflectance, at normal incidence, hold well below the gap and above the vibrations, and the polarisability is by Clausius and Mossotti's relation. A single permittivity is a mean over directions, and the single index and the reflectance follow from the mean electronic permittivity. The principal indices are listed lowest first, and the birefringence is their spread.", "Tensors have x along a and y in the plane of a and b, and a Born tensor is that of the atom at its site's listed position, with a row for each direction of the field. An element's sites are numbered in the structure's order.", "The structure's stability wasn't tested in HSE06.", "The values leave out spin–orbit coupling.", "The remaining notes are on the crystal's structure and ground state.", "The gap in r²SCAN is typically 20 to 30% too narrow, by our tests.", "With spin–orbit coupling a gap in r²SCAN is usually too narrow, so it needn't be nearer the real one than the gap without."], "values": {"electronic_permittivity": 2.59, "refractive_index": 1.61, "principal_refractive_indices": [1.587, 1.596, 1.643], "birefringence": 0.056, "reflectance_below_the_gap": 0.054, "electronic_polarisability_Å3_per_formula_unit": 18.8, "electronic_permittivity_tensor": [[2.69, -0.03, -0.03], [-0.03, 2.53, 0.02], [-0.03, 0.02, 2.55]], "born_charges_e": [{"site": "Th", "mean": 6.17, "tensor": [[6.86, -0.42, 0.11], [0.46, 5.76, -0.5], [0.13, 0.29, 5.89]]}, {"site": "H1", "mean": 0.62, "tensor": [[0.53, 0.11, -0.19], [-0.02, 0.45, 0.19], [-0.17, 0, 0.89]]}, {"site": "H2", "mean": 0.9, "tensor": [[1.45, -0.5, -0.2], [-0.97, 0.79, 0.23], [-0.29, 0.15, 0.44]]}, {"site": "S1", "mean": 3.76, "tensor": [[4.12, 0.05, 0.2], [-0.16, 3.83, 0.79], [-0.16, 0.4, 3.33]]}, {"site": "S2", "mean": 3.92, "tensor": [[4.08, 0.09, 0.03], [-0.07, 3.07, 0.25], [0.02, -0.18, 4.62]]}, {"site": "S3", "mean": 4.17, "tensor": [[4.34, 0.24, -0.39], [-0.46, 4.58, -0.11], [0.06, -0.6, 3.6]]}, {"site": "O1", "mean": -1.66, "tensor": [[-2.43, 0.76, 0.34], [0.8, -1.48, -0.14], [0.4, -0.11, -1.07]]}, {"site": "O2", "mean": -1.74, "tensor": [[-2.43, -0.48, -1.09], [-0.38, -0.92, -0.28], [-1.16, -0.36, -1.87]]}, {"site": "O3", "mean": -1.89, "tensor": [[-2.7, -0.57, 1.37], [-0.51, -1.29, 0.44], [1.02, 0.39, -1.68]]}, {"site": "O4", "mean": -1.9, "tensor": [[-1.06, 0.2, 0.01], [0.26, -3.67, 0.57], [-0.07, 0.82, -0.99]]}, {"site": "O5", "mean": -1.15, "tensor": [[-0.77, 0.13, 0.18], [0.19, -1.34, -0.55], [0.19, -0.54, -1.35]]}, {"site": "O6", "mean": -1.31, "tensor": [[-1.4, 0.54, -0.12], [0.74, -1.66, 0.28], [0.05, 0.21, -0.88]]}, {"site": "O7", "mean": -1.64, "tensor": [[-0.97, 0.1, -0.09], [0.05, -1.28, 0.73], [-0.07, 0.96, -2.67]]}, {"site": "O8", "mean": -1.57, "tensor": [[-0.98, -0.06, -0.13], [-0.02, -1.45, -1.05], [0.01, -0.79, -2.27]]}, {"site": "O9", "mean": -1.51, "tensor": [[-1.45, 0.28, 0.39], [0.52, -1.5, -0.73], [0.24, -0.46, -1.58]]}, {"site": "O10", "mean": -1.67, "tensor": [[-2.23, -1.08, -0.15], [-1.08, -1.87, -0.23], [-0.14, -0.26, -0.93]]}, {"site": "O11", "mean": -1.66, "tensor": [[-2.29, 0.26, 0.99], [0.23, -0.91, -0.19], [1.04, -0.18, -1.77]]}, {"site": "O12", "mean": -1.84, "tensor": [[-2.69, 0.33, -1.24], [0.42, -1.12, 0.3], [-1.09, 0.26, -1.71]]}]}, "structure": {"cell": {"a": 5.785, "b": 9.04, "c": 9.58, "alpha": 65.08, "beta": 87.75, "gamma": 88.82}, "sites": [["Th", "2i", 0.2461, 0.3244, 0.3239], ["H", "2i", 0.1313, 0.7747, 0.0935], ["H", "2i", 0.4503, 0.1785, 0.7717], ["S", "2i", 0.2501, 0.398, 0.6881], ["S", "2i", 0.2546, 0.6951, 0.925], ["S", "2i", 0.2632, 0.8765, 0.4084], ["O", "2i", 0.0168, 0.4292, 0.7357], ["O", "2i", 0.0593, 0.7109, 0.8282], ["O", "2i", 0.0722, 0.7675, 0.4995], ["O", "2i", 0.1974, 0.0448, 0.379], ["O", "2i", 0.2205, 0.8207, 0.9958], ["O", "2i", 0.286, 0.2155, 0.7887], ["O", "2i", 0.2698, 0.5329, 0.049], ["O", "2i", 0.2691, 0.4294, 0.5261], ["O", "2i", 0.3054, 0.8594, 0.2646], ["O", "2i", 0.4242, 0.4888, 0.7267], ["O", "2i", 0.4682, 0.7499, 0.8328], ["O", "2i", 0.4748, 0.8301, 0.5003]], "relaxed_in": "r²SCAN", "starting_structure": "a calculated one from the Materials Project"}, "ground_state": {"method": "r²SCAN", "program": "dft", "energy_above_hull_meV_per_atom": 0, "magnetic_order": "none"}, "run_times": {"this_property": ["HSE06 single point (36 atoms, 8 k-points): 52 s on 16 vCPUs (Intel Xeon).", "HSE06 DFPT permittivity and Born charges with their ground state (36 atoms, 8 k-points, further k-points of its own for the field's response): 3.4 min on 16 vCPUs (Intel Xeon).", "Together these used 67 vCPU-minutes."]}}